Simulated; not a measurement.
{"material": "Ni₂B on 4H-SiC(000-1)", "family": "contacts to silicon carbide", "design": {"semiconductor": "4H-SiC", "face": "(000-1)", "contact": "Ni2B"}, "name": "Ni₂B on 4H-SiC(000-1)", "semiconductor": "4H-SiC", "semiconductor_face": "(000-1)", "contact": "Ni2B", "contact_structure": "relaxed from COD 1511265", "contact_space_group": "I4/mcm", "spin": "none, so any magnetic order is left out", "terminating_element": null, "segregated_element": null, "method": "Periodic cells of alternating semiconductor and contact, each with two interfaces and its own orientation of the contact, which takes the strain. The learned potential PET-MAD chose each cell's endings and arrangement. Our DFT code then relaxed all but the semiconductor's middle in r²SCAN (PAW, 480 eV). A barrier joins r²SCAN's Fermi level to the bulk's HSE06 band edges through the electrostatic potential in that middle, with spin–orbit coupling in the valence edge. It is the named face's, and the interface energy is the mean of that face's and the opposite one's. The interface energy is against the bulk semiconductor and the strained contact, whose strain energy is the learned potential's, at the chemical potentials given, which are in the middle of any range that is left free, and against the pure element for any added atoms. That with no reservoir has each cell at the potentials that favour it least, of those that the two crystals allow. A relaxation has settled once its forces are under 0.12 eV/Å and the next step promises under 0.03 eV, or once they are under 0.35 eV/Å and two steps have gained under 0.03 eV.", "check_against_measurements": {"summary": "This method failed its comparison with measurements on such contacts. Against 8 published barriers of cleanly laid or reacted contacts on bare 6H-SiC, it was 0.39 eV off (root mean square), and 0.18 eV too high on average. Seven more, on oxygen-covered 3C-SiC, were 0.71 eV too low. Over all 15, the difference between two contacts was 0.51 eV off, which is worse than the 0.41 eV of predicting none, and had the right sign in only 12 of 23 pairs that differ by 0.2 eV or more. Most compounds, and interface energies, are unchecked. The calculated gaps are 0.11 to 0.14 eV under the measured ones in Hara's thesis (Kyoto University). So these values are this method's, and aren't known to be a real contact's.", "properties": {}}, "notes": ["on this polar face the barrier is rough, as the potential's slope in the semiconductor's middle is followed in a straight line to the face", "every interface is clean and at 0 K; the search lets the outer 3 to 4 Å of each crystal mix, which for a reactive metal can take up most or all of the contact, as that may be only 11 Å thick", "the search is short and can miss the lowest arrangement, and the barriers have no image lowering or band bending", "the k-mesh is shifted to leave out the zone's centre, so states at a band's very edge aren't sampled; a negative barrier means that the Fermi level lies in the band, and its size is rough", "VASP supplied the band edges' small steps from the k-mesh to the true extrema, and the spin–orbit shift", "the search could add or remove outer atoms, so the element that meets the contact needn't be the one that usually ends this face"], "electron_barrier_eV": 1.34, "hole_barrier_eV": 1.8, "hse06_band_gap_eV": 3.14, "interface_energy_J_per_m2": 1.58, "interface_energy_with_no_reservoir_J_per_m2": 2.1, "values_are": "means over the cells", "cells_without_a_result": 0, "barrier_standard_error_eV": 0.19, "barrier_standard_error_is": "from the 0.27 eV by which such a contact's cells usually scatter", "chemical_potentials_against_the_elements_eV": {"Si": -0.36, "C": -0.36, "Ni": -0.22, "B": -0.43}, "cells": [{"contact_face": "(110)", "contact_strains_percent": [1.1, -3.5], "area_angstrom2": 57.4, "formula": "C63B32Ni70Si71", "electron_barrier_eV": 1.36, "hole_barrier_eV": 1.78, "interface_energy_J_per_m2": 1.47, "rough_electron_barrier_at_the_opposite_face_eV": 1.52, "k_mesh": [4, 4, 1], "largest_force_eV_per_angstrom": 0.088, "relaxation_settled": true, "thickest_mixed_layer_angstrom": 0.4, "contact_atoms": 102, "contact_atoms_over_3.6_angstrom_from_the_semiconductors": 65, "structure_from_the_learned_potential": {"lattice_angstrom": [[6.152, 5.327, 0.0], [-7.689, 2.664, 0.0], [-5.198, -1.014, 40.13]], "species": ["Ni", "Ni", "Ni", "Ni", "B", "B", "B", "B", "B", "B", "B", "B", "Ni", "Ni", "Ni", "Ni", "Ni", "Ni", "Ni", "Si", "Ni", "Ni", "Ni", "Ni", "Si", "Si", "Si", "Si", "Si", "Si", "Si", "C", "C", "C", "C", "C", "C", "C", "Si", "Si", "Si", "Si", "Si", "Si", "Si", "C", "C", "C", "C", "C", "C", "C", "Si", "Si", "Si", "Si", "Si", "Si", "Si", "C", "C", "C", "C", "C", "C", "C", "Si", "Si", "Si", "Si", "Si", "Si", "Si", "C", "C", "C", "C", "C", "C", "C", "Si", "Si", "Si", "Si", "Si", "Si", "Si", "C", "C", "C", "C", "C", "C", "C", "Si", "Si", "Si", "Si", "Si", "Si", "Si", "C", "C", "C", "C", "C", "C", "C", "Si", "Si", "Si", "Si", "Si", "Si", "Si", "C", "C", "C", "C", "C", "C", "C", "Si", "Si", "Si", "Si", "Si", "Si", "Si", "C", "C", "C", "C", "C", "C", "C", "Si", "Si", "Si", "Si", "Si", "Si", "Si", "C", "C", "C", "C", "C", "C", "C", "Si", "Si", "Si", "Si", "Si", "Si", "Si", "Ni", "Ni", "Ni", "Ni", "Ni", "Ni", "Ni", "Ni", "Ni", "Ni", "Ni", "B", "B", "B", "B", "B", "B", "B", "B", "Ni", "Ni", "Ni", "Ni", "Ni", "Ni", "Ni", "Ni", "Ni", "Ni", "Ni", "Ni", "Ni", "Ni", "Ni", "Ni", "B", "B", "B", "B", "B", "B", "B", "B", "Ni", "Ni", "Ni", "Ni", "Ni", "Ni", "Ni", "Ni", "Ni", "Ni", "Ni", "Ni", "Ni", "Ni", "Ni", "Ni", "B", "B", "B", "B", "B", "B", "B", "B", "Ni", "Ni", "Ni", "Ni", "Ni", "Ni", "Ni", "Ni", "Ni", "Ni", "Ni", "Ni"], "cartesian_positions_angstrom": [[0.036, 0.651, -14.744], [3.048, 3.247, -14.739], [-3.818, 1.885, -14.73], [-0.778, 4.599, -14.694], [2.585, 5.157, -14.24], [-1.815, 1.336, -14.233], [-5.763, 2.624, -14.218], [-4.248, 3.928, -14.212], [-1.168, 6.593, -14.128], [-2.663, 5.27, -14.11], [1.082, 3.922, -14.02], [-0.362, 2.652, -14.017], [4.583, 4.653, -13.494], [0.732, 5.908, -13.365], [-2.274, 3.264, -13.358], [1.519, 1.992, -13.306], [-4.585, 2.779, -12.586], [-3.878, 5.07, -12.548], [-6.942, 2.451, -12.552], [2.983, 6.439, -12.532], [-0.91, 1.443, -12.38], [2.405, 4.262, -12.38], [-1.567, 5.556, -12.338], [0.056, 3.652, -12.068], [1.553, 2.667, -10.488], [0.003, 5.355, -10.447], [-3.069, 5.286, -10.429], [-1.525, 2.66, -10.426], [-7.671, 2.668, -10.423], [-4.617, 2.676, -10.384], [3.037, 5.337, -10.319], [0.011, 3.561, -9.801], [3.081, 3.541, -9.776], [-1.545, 6.213, -9.783], [-1.537, 0.878, -9.771], [-6.151, 3.586, -9.76], [-3.051, 3.527, -9.751], [1.504, 6.227, -9.727], [0.006, 3.558, -7.892], [-1.538, 6.215, -7.879], [-6.151, 3.568, -7.876], [-3.064, 3.545, -7.871], [3.076, 3.548, -7.865], [-1.535, 0.89, -7.865], [1.523, 6.22, -7.854], [4.614, 4.439, -7.257], [-1.529, 4.441, -7.258], [-0.002, 1.787, -7.258], [1.536, 4.437, -7.252], [-4.605, 4.438, -7.251], [-0.011, 7.115, -7.249], [-3.077, 1.771, -7.246], [0.0, 1.782, -5.356], [1.536, 4.439, -5.353], [-4.611, 4.441, -5.354], [4.614, 4.44, -5.356], [-3.076, 1.776, -5.351], [-1.534, 4.442, -5.357], [-0.004, 7.109, -5.354], [-6.152, 3.556, -4.722], [3.076, 3.553, -4.722], [-3.073, 3.553, -4.722], [-1.539, 6.216, -4.722], [-1.536, 0.889, -4.723], [-0.0, 3.554, -4.72], [1.535, 6.217, -4.723], [-6.152, 3.552, -2.832], [3.076, 3.552, -2.832], [-3.076, 3.552, -2.832], [-1.538, 6.215, -2.832], [-1.538, 0.888, -2.832], [0.0, 3.552, -2.832], [1.538, 6.215, -2.832], [-4.614, 2.664, -2.209], [-3.076, 5.327, -2.209], [-1.538, 2.664, -2.209], [0.0, 5.327, -2.209], [0.0, 0.0, -2.209], [1.538, 2.664, -2.209], [3.076, 5.327, -2.209], [-4.614, 2.664, -0.315], [-3.076, 5.327, -0.315], [-1.538, 2.664, -0.315], [0.0, 5.327, -0.315], [0.0, 0.0, -0.315], [1.538, 2.664, -0.315], [3.076, 5.327, -0.315], [-6.152, 3.552, 0.315], [3.076, 3.552, 0.315], [-3.076, 3.552, 0.315], [-1.538, 6.215, 0.315], [-1.538, 0.888, 0.315], [0.0, 3.552, 0.315], [1.538, 6.215, 0.315], [-6.152, 3.552, 2.203], [3.076, 3.552, 2.203], [-3.076, 3.552, 2.203], [-1.538, 6.215, 2.203], [-1.538, 0.888, 2.203], [0.0, 3.552, 2.203], [1.538, 6.215, 2.203], [0.0, 1.776, 2.826], [1.538, 4.44, 2.826], [-4.614, 4.44, 2.826], [4.614, 4.44, 2.826], [-3.076, 1.776, 2.826], [-1.538, 4.44, 2.826], [0.0, 7.103, 2.826], [-0.001, 1.778, 4.723], [1.537, 4.437, 4.722], [-4.612, 4.441, 4.719], [4.614, 4.438, 4.724], [-3.079, 1.773, 4.718], [-1.536, 4.436, 4.719], [0.002, 7.103, 4.722], [-6.149, 3.556, 5.35], [3.072, 3.552, 5.359], [-3.075, 3.548, 5.347], [-1.533, 6.209, 5.35], [-1.543, 0.89, 5.35], [-0.0, 3.554, 5.364], [1.537, 6.209, 5.358], [-3.074, 3.544, 7.23], [-1.544, 0.893, 7.233], [-6.15, 3.556, 7.233], [-1.53, 6.204, 7.234], [1.541, 6.2, 7.248], [3.068, 3.551, 7.25], [-0.003, 3.558, 7.259], [-0.005, -0.003, 7.807], [-3.078, 5.322, 7.843], [-4.612, 2.646, 7.847], [-1.538, 2.668, 7.882], [3.084, 5.323, 7.893], [1.523, 2.669, 7.896], [0.01, 5.329, 7.92], [6.147, 5.323, 9.663], [-3.08, 5.317, 9.722], [-4.606, 2.63, 9.727], [-1.551, 2.678, 9.787], [3.111, 5.312, 9.801], [1.501, 2.669, 9.809], [0.013, 5.339, 9.852], [-6.153, 3.515, 10.288], [-1.569, 6.24, 10.345], [-3.116, 3.551, 10.346], [-1.486, 0.898, 10.369], [3.076, 3.517, 10.389], [1.61, 6.208, 10.481], [-0.055, 3.575, 10.511], [-6.32, 3.239, 12.117], [-3.469, 3.682, 12.199], [-1.637, 6.614, 12.212], [-1.136, 0.897, 12.252], [3.172, 3.192, 12.261], [1.93, 6.186, 12.425], [-0.326, 3.702, 12.473], [-2.215, 2.394, 13.455], [-2.238, 4.99, 13.571], [4.176, 4.638, 13.592], [0.014, 5.838, 13.623], [0.624, 1.944, 13.625], [1.714, 4.128, 13.631], [-4.926, 2.642, 13.659], [-4.459, 4.927, 14.635], [-1.363, 7.648, 14.733], [2.528, 6.21, 14.753], [-0.601, 3.627, 14.855], [2.897, 4.265, 15.392], [1.326, 2.931, 15.398], [0.565, 6.933, 15.413], [-1.013, 5.597, 15.426], [4.431, 5.616, 15.454], [-2.554, 4.214, 15.462], [-4.01, 2.928, 15.469], [-0.246, 1.591, 15.471], [-2.902, 6.24, 15.95], [-5.953, 3.612, 15.956], [0.955, 4.957, 16.005], [-2.139, 2.246, 16.024], [-1.361, 4.483, 17.192], [2.489, 3.149, 17.133], [-4.433, 1.806, 17.186], [-0.58, 0.481, 17.197], [-3.681, 4.046, 17.189], [0.177, 2.718, 17.19], [-0.596, 6.711, 17.156], [3.254, 5.372, 17.18], [-2.129, 2.263, 18.364], [-5.975, 3.595, 18.328], [0.946, 4.925, 18.341], [-2.899, 6.258, 18.324], [-4.061, 2.923, 18.944], [-0.202, 1.603, 18.944], [-0.977, 5.599, 18.937], [2.865, 4.252, 18.927], [-2.513, 4.265, 18.945], [1.338, 2.929, 18.931], [0.554, 6.923, 18.937], [4.4, 5.587, 18.941], [-4.437, 4.927, 19.522], [-0.589, 3.599, 19.536], [-1.361, 7.59, 19.527], [2.48, 6.254, 19.532], [-2.899, 3.148, 20.704], [0.95, 1.815, 20.7], [0.178, 5.812, 20.702], [4.024, 4.479, 20.694], [-5.209, 2.71, 20.702], [-1.361, 1.377, 20.704], [-2.132, 5.374, 20.7], [1.713, 4.04, 20.697], [2.485, 6.256, 21.873], [-1.354, 7.593, 21.873], [-0.594, 3.595, 21.876], [-4.443, 4.92, 21.869], [0.579, 6.929, 22.473], [4.419, 5.595, 22.457], [-2.523, 4.259, 22.461], [1.32, 2.925, 22.465], [-4.064, 2.907, 22.471], [-0.205, 1.601, 22.469], [-0.977, 5.597, 22.464], [2.862, 4.249, 22.453], [-5.975, 3.594, 23.075], [-2.13, 2.262, 23.054], [-2.901, 6.26, 23.044], [0.944, 4.927, 23.051], [-4.436, 1.818, 24.285], [-0.582, 0.478, 24.24], [-1.363, 4.478, 24.224], [2.49, 3.142, 24.227], [-0.588, 6.716, 24.213], [3.246, 5.382, 24.199], [-3.69, 4.035, 24.204], [0.176, 2.71, 24.243]]}, "structure_relaxed_in_r2scan": {"lattice_angstrom": [[6.152, 5.327, 0.0], [-7.689, 2.664, 0.0], [-5.211, -1.098, 40.09]], "species": ["Ni", "Ni", "Ni", "Ni", "B", "B", "B", "B", "B", "B", "B", "B", "Ni", "Ni", "Ni", "Ni", "Ni", "Ni", "Ni", "Si", "Ni", "Ni", "Ni", "Ni", "Si", "Si", "Si", "Si", "Si", "Si", "Si", "C", "C", "C", "C", "C", "C", "C", "Si", "Si", "Si", "Si", "Si", "Si", "Si", "C", "C", "C", "C", "C", "C", "C", "Si", "Si", "Si", "Si", "Si", "Si", "Si", "C", "C", "C", "C", "C", "C", "C", "Si", "Si", "Si", "Si", "Si", "Si", "Si", "C", "C", "C", "C", "C", "C", "C", "Si", "Si", "Si", "Si", "Si", "Si", "Si", "C", "C", "C", "C", "C", "C", "C", "Si", "Si", "Si", "Si", "Si", "Si", "Si", "C", "C", "C", "C", "C", "C", "C", "Si", "Si", "Si", "Si", "Si", "Si", "Si", "C", "C", "C", "C", "C", "C", "C", "Si", "Si", "Si", "Si", "Si", "Si", "Si", "C", "C", "C", "C", "C", "C", "C", "Si", "Si", "Si", "Si", "Si", "Si", "Si", "C", "C", "C", "C", "C", "C", "C", "Si", "Si", "Si", "Si", "Si", "Si", "Si", "Ni", "Ni", "Ni", "Ni", "Ni", "Ni", "Ni", "Ni", "Ni", "Ni", "Ni", "B", "B", "B", "B", "B", "B", "B", "B", "Ni", "Ni", "Ni", "Ni", "Ni", "Ni", "Ni", "Ni", "Ni", "Ni", "Ni", "Ni", "Ni", "Ni", "Ni", "Ni", "B", "B", "B", "B", "B", "B", "B", "B", "Ni", "Ni", "Ni", "Ni", "Ni", "Ni", "Ni", "Ni", "Ni", "Ni", "Ni", "Ni", "Ni", "Ni", "Ni", "Ni", "B", "B", "B", "B", "B", "B", "B", "B", "Ni", "Ni", "Ni", "Ni", "Ni", "Ni", "Ni", "Ni", "Ni", "Ni", "Ni", "Ni"], "cartesian_positions_angstrom": [[0.034, 0.774, -14.734], [3.047, 3.341, -14.714], [-3.817, 2.002, -14.722], [-0.775, 4.697, -14.677], [2.652, 5.299, -14.254], [-1.862, 1.386, -14.242], [-5.762, 2.74, -14.192], [-4.259, 4.022, -14.188], [-1.154, 6.697, -14.134], [-2.655, 5.376, -14.103], [1.096, 4.026, -14.046], [-0.355, 2.746, -14.047], [4.612, 4.723, -13.494], [0.737, 6.024, -13.39], [-2.281, 3.371, -13.374], [1.524, 2.094, -13.232], [-4.582, 2.875, -12.558], [-3.875, 5.177, -12.519], [-6.952, 2.539, -12.533], [2.983, 6.542, -12.492], [-0.902, 1.559, -12.434], [2.381, 4.376, -12.45], [-1.559, 5.662, -12.301], [0.046, 3.751, -12.112], [1.572, 2.621, -10.542], [0.008, 5.33, -10.416], [-3.084, 5.249, -10.405], [-1.531, 2.606, -10.417], [-7.695, 2.652, -10.422], [-4.621, 2.635, -10.378], [3.03, 5.294, -10.333], [0.016, 3.518, -9.827], [3.072, 3.5, -9.764], [-1.552, 6.186, -9.796], [-1.555, 0.834, -9.74], [-6.158, 3.548, -9.76], [-3.051, 3.495, -9.743], [1.508, 6.193, -9.711], [0.008, 3.53, -7.901], [-1.542, 6.188, -7.881], [-6.155, 3.544, -7.88], [-3.064, 3.517, -7.867], [3.071, 3.518, -7.868], [-1.543, 0.861, -7.858], [1.52, 6.196, -7.849], [4.612, 4.409, -7.251], [-1.526, 4.417, -7.259], [-0.005, 1.764, -7.254], [1.534, 4.413, -7.248], [-4.608, 4.412, -7.244], [-0.016, 7.091, -7.247], [-3.08, 1.748, -7.234], [-0.001, 1.77, -5.355], [1.535, 4.426, -5.352], [-4.612, 4.427, -5.352], [4.613, 4.425, -5.352], [-3.077, 1.763, -5.347], [-1.533, 4.429, -5.357], [-0.007, 7.096, -5.353], [-6.153, 3.544, -4.721], [3.074, 3.542, -4.721], [-3.073, 3.543, -4.721], [-1.539, 6.205, -4.72], [-1.537, 0.876, -4.722], [-0.001, 3.543, -4.719], [1.533, 6.206, -4.722], [-6.152, 3.552, -2.832], [3.076, 3.552, -2.832], [-3.076, 3.552, -2.832], [-1.538, 6.215, -2.832], [-1.538, 0.888, -2.832], [0.0, 3.552, -2.832], [1.538, 6.215, -2.832], [-4.614, 2.664, -2.209], [-3.076, 5.327, -2.209], [-1.538, 2.664, -2.209], [0.0, 5.327, -2.209], [0.0, 0.0, -2.209], [1.538, 2.664, -2.209], [3.076, 5.327, -2.209], [-4.614, 2.664, -0.315], [-3.076, 5.327, -0.315], [-1.538, 2.664, -0.315], [0.0, 5.327, -0.315], [0.0, 0.0, -0.315], [1.538, 2.664, -0.315], [3.076, 5.327, -0.315], [-6.152, 3.552, 0.315], [3.076, 3.552, 0.315], [-3.076, 3.552, 0.315], [-1.538, 6.215, 0.315], [-1.538, 0.888, 0.315], [0.0, 3.552, 0.315], [1.538, 6.215, 0.315], [-6.152, 3.552, 2.203], [3.076, 3.552, 2.203], [-3.076, 3.552, 2.203], [-1.538, 6.215, 2.203], [-1.538, 0.888, 2.203], [0.0, 3.552, 2.203], [1.538, 6.215, 2.203], [0.0, 1.776, 2.826], [1.538, 4.44, 2.826], [-4.614, 4.44, 2.826], [4.614, 4.44, 2.826], [-3.076, 1.776, 2.826], [-1.538, 4.44, 2.826], [0.0, 7.103, 2.826], [0.002, 1.774, 4.724], [1.54, 4.432, 4.722], [-4.609, 4.437, 4.719], [4.617, 4.433, 4.725], [-3.076, 1.769, 4.718], [-1.533, 4.431, 4.718], [0.006, 7.098, 4.723], [-6.144, 3.552, 5.35], [3.076, 3.546, 5.36], [-3.072, 3.543, 5.348], [-1.528, 6.201, 5.349], [-1.541, 0.885, 5.351], [0.004, 3.549, 5.364], [1.542, 6.202, 5.359], [-3.067, 3.536, 7.232], [-1.539, 0.884, 7.236], [-6.143, 3.548, 7.234], [-1.524, 6.195, 7.234], [1.549, 6.19, 7.251], [3.076, 3.542, 7.252], [0.006, 3.55, 7.26], [0.003, -0.013, 7.798], [-3.072, 5.312, 7.845], [-4.604, 2.636, 7.844], [-1.53, 2.66, 7.878], [3.091, 5.31, 7.9], [1.533, 2.662, 7.901], [0.017, 5.32, 7.917], [6.159, 5.305, 9.648], [-3.071, 5.297, 9.724], [-4.596, 2.618, 9.724], [-1.538, 2.66, 9.781], [3.12, 5.291, 9.816], [1.517, 2.652, 9.82], [0.019, 5.323, 9.85], [-6.146, 3.498, 10.281], [-1.559, 6.225, 10.339], [-3.104, 3.53, 10.343], [-1.472, 0.88, 10.354], [3.098, 3.482, 10.428], [1.619, 6.194, 10.49], [-0.046, 3.562, 10.514], [-6.348, 3.224, 12.096], [-3.377, 3.578, 12.19], [-1.633, 6.609, 12.198], [-1.096, 0.874, 12.21], [3.226, 3.189, 12.316], [1.871, 6.182, 12.43], [-0.28, 3.694, 12.472], [-2.105, 2.353, 13.462], [-2.328, 5.021, 13.545], [4.175, 4.698, 13.603], [-0.025, 5.825, 13.628], [0.639, 1.94, 13.635], [1.718, 4.155, 13.629], [-4.94, 2.673, 13.621], [-4.506, 4.975, 14.639], [-1.362, 7.64, 14.75], [2.484, 6.256, 14.753], [-0.612, 3.662, 14.851], [2.888, 4.311, 15.405], [1.291, 2.943, 15.407], [0.572, 6.966, 15.413], [-1.035, 5.615, 15.444], [4.417, 5.65, 15.458], [-2.573, 4.246, 15.466], [-4.043, 2.961, 15.46], [-0.258, 1.613, 15.462], [-2.924, 6.259, 15.949], [-5.974, 3.634, 15.961], [0.943, 4.975, 15.997], [-2.154, 2.275, 16.009], [-1.378, 4.505, 17.186], [2.475, 3.169, 17.136], [-4.445, 1.833, 17.184], [-0.597, 0.499, 17.191], [-3.694, 4.066, 17.186], [0.162, 2.734, 17.185], [-0.606, 6.729, 17.164], [3.239, 5.392, 17.174], [-2.139, 2.281, 18.349], [-5.986, 3.613, 18.323], [0.934, 4.941, 18.34], [-2.909, 6.277, 18.316], [-4.067, 2.937, 18.941], [-0.213, 1.619, 18.94], [-0.986, 5.614, 18.932], [2.859, 4.272, 18.923], [-2.517, 4.282, 18.936], [1.328, 2.944, 18.924], [0.545, 6.94, 18.93], [4.389, 5.604, 18.933], [-4.443, 4.942, 19.509], [-0.596, 3.611, 19.524], [-1.373, 7.609, 19.516], [2.47, 6.271, 19.519], [-2.9, 3.161, 20.685], [0.945, 1.829, 20.687], [0.176, 5.829, 20.688], [4.019, 4.493, 20.684], [-5.22, 2.726, 20.689], [-1.37, 1.388, 20.692], [-2.144, 5.391, 20.686], [1.703, 4.051, 20.683], [2.482, 6.272, 21.861], [-1.362, 7.607, 21.86], [-0.605, 3.608, 21.857], [-4.45, 4.934, 21.853], [0.571, 6.942, 22.449], [4.417, 5.608, 22.442], [-2.535, 4.269, 22.436], [1.315, 2.937, 22.45], [-4.064, 2.926, 22.442], [-0.209, 1.618, 22.446], [-0.979, 5.613, 22.432], [2.856, 4.258, 22.433], [-5.981, 3.606, 23.052], [-2.133, 2.271, 23.037], [-2.908, 6.272, 23.03], [0.94, 4.938, 23.024], [-4.448, 1.838, 24.259], [-0.594, 0.494, 24.221], [-1.361, 4.488, 24.176], [2.489, 3.159, 24.21], [-0.6, 6.731, 24.189], [3.232, 5.398, 24.173], [-3.698, 4.045, 24.186], [0.174, 2.717, 24.221]]}}, {"contact_face": "(112)", "contact_strains_percent": [1.1, -0.1], "area_angstrom2": 57.4, "formula": "C56B25Ni54Si63", "electron_barrier_eV": 1.31, "hole_barrier_eV": 1.82, "interface_energy_J_per_m2": 1.68, "rough_electron_barrier_at_the_opposite_face_eV": 1.46, "k_mesh": [4, 4, 1], "largest_force_eV_per_angstrom": 0.064, "relaxation_settled": true, "thickest_mixed_layer_angstrom": 0.0, "contact_atoms": 79, "contact_atoms_over_3.6_angstrom_from_the_semiconductors": 48, "structure_from_the_learned_potential": {"lattice_angstrom": [[6.152, 5.327, 0.0], [-7.689, 2.664, 0.0], [1.417, -0.266, 34.108]], "species": ["B", "Ni", "Ni", "B", "Ni", "B", "Ni", "B", "Ni", "Ni", "Ni", "Ni", "B", "B", "B", "B", "Ni", "Ni", "Ni", "Ni", "Ni", "Ni", "Ni", "Si", "Si", "Si", "Si", "Si", "Si", "Si", "C", "C", "C", "C", "C", "C", "C", "Si", "Si", "Si", "Si", "Si", "Si", "Si", "C", "C", "C", "C", "C", "C", "C", "Si", "Si", "Si", "Si", "Si", "Si", "Si", "C", "C", "C", "C", "C", "C", "C", "Si", "Si", "Si", "Si", "Si", "Si", "Si", "C", "C", "C", "C", "C", "C", "C", "Si", "Si", "Si", "Si", "Si", "Si", "Si", "C", "C", "C", "C", "C", "C", "C", "Si", "Si", "Si", "Si", "Si", "Si", "Si", "C", "C", "C", "C", "C", "C", "C", "Si", "Si", "Si", "Si", "Si", "Si", "Si", "C", "C", "C", "C", "C", "C", "C", "Si", "Si", "Si", "Si", "Si", "Si", "Si", "C", "C", "C", "C", "C", "C", "C", "Si", "Si", "Si", "Si", "Si", "Si", "Si", "Ni", "Ni", "Ni", "Ni", "Ni", "Ni", "Ni", "Ni", "Ni", "B", "B", "B", "Ni", "Ni", "B", "B", "Ni", "Ni", "Ni", "Ni", "B", "B", "B", "B", "Ni", "Ni", "Ni", "Ni", "Ni", "Ni", "Ni", "Ni", "B", "B", "B", "B", "Ni", "Ni", "Ni", "Ni", "Ni", "Ni", "Ni", "Ni", "B", "B", "B", "B", "Ni", "Ni", "Ni", "Ni", "Ni", "Ni", "Ni", "Ni"], "cartesian_positions_angstrom": [[0.641, 6.889, -14.479], [-1.509, 6.983, -14.525], [2.358, 5.658, -14.458], [-4.359, 4.861, -14.437], [-2.269, 4.757, -14.4], [4.414, 5.557, -14.364], [1.533, 3.422, -14.454], [-0.583, 3.547, -14.324], [-5.913, 3.573, -14.004], [-2.11, 2.238, -13.347], [3.931, 3.829, -13.258], [0.049, 5.258, -13.175], [-0.374, 7.257, -12.853], [3.407, 5.763, -12.684], [-1.52, 4.028, -12.658], [2.289, 2.581, -12.742], [-4.457, 1.791, -12.649], [-0.562, 0.388, -12.664], [-3.66, 4.11, -12.505], [0.141, 2.769, -12.502], [1.959, 4.519, -12.191], [-1.806, 5.934, -11.979], [-6.025, 3.575, -11.734], [0.06, 5.308, -10.511], [-1.479, 2.68, -10.508], [6.11, 5.344, -10.403], [-4.548, 2.637, -10.368], [3.069, 5.337, -10.393], [-3.141, 5.281, -10.366], [1.538, 2.748, -10.368], [-1.527, 6.211, -9.837], [-1.556, 0.921, -9.791], [-3.029, 3.522, -9.764], [1.538, 6.212, -9.742], [-0.01, 3.582, -9.748], [-6.148, 3.568, -9.738], [3.09, 3.565, -9.724], [-1.535, 6.211, -7.911], [-1.542, 0.903, -7.883], [-3.06, 3.542, -7.864], [-6.149, 3.557, -7.873], [1.53, 6.213, -7.859], [-0.006, 3.563, -7.863], [3.078, 3.556, -7.844], [4.625, 4.447, -7.27], [-0.011, 7.105, -7.263], [-1.539, 4.451, -7.252], [-0.001, 1.782, -7.257], [-4.606, 4.434, -7.252], [-3.079, 1.773, -7.244], [1.536, 4.44, -7.237], [-0.001, 1.779, -5.356], [1.537, 4.441, -5.346], [-4.612, 4.438, -5.352], [4.62, 4.443, -5.361], [-3.076, 1.776, -5.35], [-1.539, 4.446, -5.352], [-0.005, 7.105, -5.358], [-6.153, 3.553, -4.726], [3.08, 3.553, -4.726], [-3.074, 3.553, -4.722], [-1.539, 6.218, -4.722], [-1.537, 0.888, -4.724], [-0.002, 3.554, -4.722], [1.535, 6.219, -4.722], [-6.152, 3.552, -2.832], [3.076, 3.552, -2.832], [-3.076, 3.552, -2.832], [-1.538, 6.215, -2.832], [-1.538, 0.888, -2.832], [0.0, 3.552, -2.832], [1.538, 6.215, -2.832], [-4.614, 2.664, -2.209], [-3.076, 5.327, -2.209], [-1.538, 2.664, -2.209], [0.0, 5.327, -2.209], [0.0, 0.0, -2.209], [1.538, 2.664, -2.209], [3.076, 5.327, -2.209], [-4.614, 2.664, -0.315], [-3.076, 5.327, -0.315], [-1.538, 2.664, -0.315], [0.0, 5.327, -0.315], [0.0, 0.0, -0.315], [1.538, 2.664, -0.315], [3.076, 5.327, -0.315], [-6.152, 3.552, 0.315], [3.076, 3.552, 0.315], [-3.076, 3.552, 0.315], [-1.538, 6.215, 0.315], [-1.538, 0.888, 0.315], [0.0, 3.552, 0.315], [1.538, 6.215, 0.315], [-6.152, 3.552, 2.203], [3.076, 3.552, 2.203], [-3.076, 3.552, 2.203], [-1.538, 6.215, 2.203], [-1.538, 0.888, 2.203], [0.0, 3.552, 2.203], [1.538, 6.215, 2.203], [0.0, 1.776, 2.826], [1.538, 4.44, 2.826], [-4.614, 4.44, 2.826], [4.614, 4.44, 2.826], [-3.076, 1.776, 2.826], [-1.538, 4.44, 2.826], [0.0, 7.103, 2.826], [0.003, 1.78, 4.722], [1.528, 4.456, 4.725], [-4.618, 4.442, 4.7], [4.624, 4.43, 4.704], [-3.08, 1.761, 4.734], [-1.539, 4.434, 4.715], [0.011, 7.104, 4.734], [-6.145, 3.56, 5.357], [3.068, 3.562, 5.306], [-3.09, 3.544, 5.329], [-1.525, 6.208, 5.351], [-1.526, 0.865, 5.348], [-0.002, 3.56, 5.365], [1.533, 6.218, 5.437], [3.062, 3.57, 7.163], [-3.103, 3.549, 7.197], [-1.515, 0.837, 7.227], [-6.125, 3.574, 7.24], [-1.521, 6.195, 7.234], [-0.008, 3.559, 7.259], [1.528, 6.219, 7.396], [-1.566, 2.629, 7.748], [-3.096, 5.337, 7.745], [1.542, 2.695, 7.845], [-1.468, 7.964, 7.866], [3.108, 5.301, 7.904], [-4.617, 2.714, 7.964], [-0.048, 5.301, 8.004], [-1.672, 2.475, 9.556], [-3.441, 5.438, 9.564], [-1.159, 7.831, 9.734], [1.815, 2.826, 9.733], [3.35, 5.082, 9.821], [-4.617, 3.089, 9.903], [-0.323, 5.164, 9.976], [-0.08, 3.111, 10.871], [-1.076, 0.847, 10.894], [-2.622, 3.93, 10.894], [-3.333, 1.642, 11.031], [-2.13, 6.324, 11.149], [1.642, 4.755, 11.261], [-6.295, 3.925, 11.396], [0.32, 6.886, 11.339], [3.215, 2.895, 12.381], [-2.206, 2.772, 12.54], [-1.662, 7.869, 12.456], [1.122, 3.135, 12.557], [3.851, 5.191, 12.583], [-0.65, 4.559, 12.621], [1.946, 6.326, 12.649], [-2.731, 4.579, 12.755], [-4.263, 3.068, 12.914], [-0.509, 1.882, 13.064], [-2.198, 6.263, 13.641], [1.621, 4.766, 13.731], [1.248, 6.816, 14.299], [5.092, 5.549, 14.257], [0.09, 3.538, 14.319], [-3.782, 4.894, 14.26], [1.819, 2.274, 14.267], [-2.016, 3.656, 14.394], [-2.804, 1.448, 14.238], [-6.561, 2.655, 14.003], [3.562, 4.23, 14.913], [-0.316, 5.546, 14.911], [-0.512, 1.894, 15.476], [-4.381, 3.224, 15.405], [-0.911, 3.907, 16.151], [2.948, 2.555, 16.049], [4.097, 5.907, 16.061], [0.27, 7.228, 15.998], [-1.798, 7.386, 15.992], [1.996, 5.994, 16.08], [1.203, 3.757, 16.095], [-2.651, 5.154, 16.103], [1.407, 1.238, 16.716], [-2.476, 2.58, 16.694], [3.436, 4.25, 17.278], [-0.376, 5.601, 17.278], [3.067, 6.263, 17.886], [-0.781, 7.598, 17.84], [1.895, 2.908, 17.883], [-1.93, 4.257, 17.889], [-4.035, 4.378, 17.871], [-0.196, 3.049, 17.906], [-0.97, 0.78, 17.843], [-4.801, 2.14, 17.835], [-2.33, 6.264, 18.453], [1.507, 4.912, 18.51], [1.138, 1.316, 19.142], [-2.451, 2.582, 19.096]]}, "structure_relaxed_in_r2scan": {"lattice_angstrom": [[6.152, 5.327, 0.0], [-7.689, 2.664, 0.0], [1.452, -0.297, 34.092]], "species": ["B", "Ni", "Ni", "B", "Ni", "B", "Ni", "B", "Ni", "Ni", "Ni", "Ni", "B", "B", "B", "B", "Ni", "Ni", "Ni", "Ni", "Ni", "Ni", "Ni", "Si", "Si", "Si", "Si", "Si", "Si", "Si", "C", "C", "C", "C", "C", "C", "C", "Si", "Si", "Si", "Si", "Si", "Si", "Si", "C", "C", "C", "C", "C", "C", "C", "Si", "Si", "Si", "Si", "Si", "Si", "Si", "C", "C", "C", "C", "C", "C", "C", "Si", "Si", "Si", "Si", "Si", "Si", "Si", "C", "C", "C", "C", "C", "C", "C", "Si", "Si", "Si", "Si", "Si", "Si", "Si", "C", "C", "C", "C", "C", "C", "C", "Si", "Si", "Si", "Si", "Si", "Si", "Si", "C", "C", "C", "C", "C", "C", "C", "Si", "Si", "Si", "Si", "Si", "Si", "Si", "C", "C", "C", "C", "C", "C", "C", "Si", "Si", "Si", "Si", "Si", "Si", "Si", "C", "C", "C", "C", "C", "C", "C", "Si", "Si", "Si", "Si", "Si", "Si", "Si", "Ni", "Ni", "Ni", "Ni", "Ni", "Ni", "Ni", "Ni", "Ni", "B", "B", "B", "Ni", "Ni", "B", "B", "Ni", "Ni", "Ni", "Ni", "B", "B", "B", "B", "Ni", "Ni", "Ni", "Ni", "Ni", "Ni", "Ni", "Ni", "B", "B", "B", "B", "Ni", "Ni", "Ni", "Ni", "Ni", "Ni", "Ni", "Ni", "B", "B", "B", "B", "Ni", "Ni", "Ni", "Ni", "Ni", "Ni", "Ni", "Ni"], "cartesian_positions_angstrom": [[0.597, 6.896, -14.486], [-1.555, 7.001, -14.513], [2.323, 5.666, -14.453], [-4.397, 4.888, -14.444], [-2.304, 4.766, -14.406], [4.385, 5.562, -14.365], [1.486, 3.432, -14.45], [-0.612, 3.562, -14.36], [-5.945, 3.599, -13.992], [-2.167, 2.225, -13.398], [3.904, 3.847, -13.232], [0.004, 5.267, -13.242], [-0.396, 7.272, -12.875], [3.355, 5.766, -12.662], [-1.558, 4.02, -12.682], [2.253, 2.594, -12.746], [-4.502, 1.806, -12.641], [-0.603, 0.387, -12.639], [-3.704, 4.114, -12.538], [0.064, 2.768, -12.514], [1.88, 4.511, -12.192], [-1.764, 5.927, -11.938], [-6.06, 3.59, -11.714], [0.085, 5.296, -10.498], [-1.451, 2.68, -10.481], [6.111, 5.343, -10.395], [-4.535, 2.632, -10.38], [3.069, 5.332, -10.413], [-3.149, 5.264, -10.38], [1.546, 2.768, -10.395], [-1.518, 6.202, -9.845], [-1.554, 0.917, -9.786], [-3.016, 3.515, -9.757], [1.548, 6.214, -9.73], [0.006, 3.581, -9.723], [-6.131, 3.562, -9.741], [3.102, 3.561, -9.72], [-1.53, 6.201, -7.916], [-1.538, 0.899, -7.882], [-3.054, 3.536, -7.865], [-6.142, 3.555, -7.88], [1.537, 6.212, -7.856], [0.005, 3.559, -7.853], [3.088, 3.55, -7.851], [4.634, 4.442, -7.267], [-0.006, 7.101, -7.262], [-1.533, 4.445, -7.245], [0.006, 1.777, -7.252], [-4.599, 4.431, -7.249], [-3.073, 1.77, -7.234], [1.548, 4.437, -7.231], [0.003, 1.775, -5.355], [1.542, 4.439, -5.345], [-4.608, 4.435, -5.352], [4.624, 4.441, -5.361], [-3.072, 1.773, -5.346], [-1.536, 4.445, -5.351], [-0.004, 7.102, -5.359], [-6.149, 3.55, -4.723], [3.083, 3.55, -4.724], [-3.071, 3.551, -4.719], [-1.536, 6.217, -4.719], [-1.534, 0.886, -4.721], [0.0, 3.552, -4.72], [1.537, 6.217, -4.72], [-6.152, 3.552, -2.832], [3.076, 3.552, -2.832], [-3.076, 3.552, -2.832], [-1.538, 6.215, -2.832], [-1.538, 0.888, -2.832], [0.0, 3.552, -2.832], [1.538, 6.215, -2.832], [-4.614, 2.664, -2.209], [-3.076, 5.327, -2.209], [-1.538, 2.664, -2.209], [0.0, 5.327, -2.209], [0.0, 0.0, -2.209], [1.538, 2.664, -2.209], [3.076, 5.327, -2.209], [-4.614, 2.664, -0.315], [-3.076, 5.327, -0.315], [-1.538, 2.664, -0.315], [0.0, 5.327, -0.315], [0.0, 0.0, -0.315], [1.538, 2.664, -0.315], [3.076, 5.327, -0.315], [-6.152, 3.552, 0.315], [3.076, 3.552, 0.315], [-3.076, 3.552, 0.315], [-1.538, 6.215, 0.315], [-1.538, 0.888, 0.315], [0.0, 3.552, 0.315], [1.538, 6.215, 0.315], [-6.152, 3.552, 2.203], [3.076, 3.552, 2.203], [-3.076, 3.552, 2.203], [-1.538, 6.215, 2.203], [-1.538, 0.888, 2.203], [0.0, 3.552, 2.203], [1.538, 6.215, 2.203], [0.0, 1.776, 2.826], [1.538, 4.44, 2.826], [-4.614, 4.44, 2.826], [4.614, 4.44, 2.826], [-3.076, 1.776, 2.826], [-1.538, 4.44, 2.826], [0.0, 7.103, 2.826], [0.004, 1.781, 4.726], [1.528, 4.458, 4.726], [-4.616, 4.444, 4.702], [4.625, 4.436, 4.707], [-3.079, 1.764, 4.736], [-1.536, 4.439, 4.719], [0.012, 7.106, 4.734], [-6.143, 3.562, 5.354], [3.069, 3.565, 5.301], [-3.086, 3.548, 5.327], [-1.523, 6.215, 5.349], [-1.524, 0.869, 5.351], [-0.002, 3.562, 5.366], [1.535, 6.221, 5.431], [3.066, 3.572, 7.155], [-3.098, 3.555, 7.198], [-1.515, 0.849, 7.235], [-6.122, 3.578, 7.24], [-1.515, 6.207, 7.237], [-0.005, 3.561, 7.267], [1.532, 6.223, 7.39], [-1.568, 2.637, 7.76], [-3.089, 5.346, 7.733], [1.549, 2.699, 7.842], [-1.464, 7.977, 7.877], [3.112, 5.303, 7.897], [-4.612, 2.719, 7.956], [-0.043, 5.306, 7.998], [-1.667, 2.506, 9.566], [-3.425, 5.443, 9.545], [-1.176, 7.847, 9.75], [1.833, 2.842, 9.728], [3.349, 5.081, 9.806], [-4.618, 3.079, 9.89], [-0.273, 5.164, 9.957], [-0.064, 3.108, 10.856], [-1.093, 0.858, 10.89], [-2.669, 3.929, 10.892], [-3.335, 1.643, 11.044], [-2.111, 6.305, 11.141], [1.658, 4.744, 11.261], [-6.278, 3.923, 11.366], [0.326, 6.875, 11.342], [3.21, 2.901, 12.398], [-2.213, 2.777, 12.53], [-1.682, 7.874, 12.458], [1.125, 3.134, 12.552], [3.847, 5.198, 12.583], [-0.648, 4.555, 12.6], [1.938, 6.328, 12.661], [-2.742, 4.59, 12.746], [-4.26, 3.068, 12.927], [-0.517, 1.89, 13.053], [-2.196, 6.256, 13.642], [1.61, 4.772, 13.733], [1.243, 6.824, 14.3], [5.096, 5.545, 14.248], [0.086, 3.526, 14.326], [-3.786, 4.89, 14.266], [1.813, 2.276, 14.266], [-2.01, 3.658, 14.372], [-2.799, 1.432, 14.254], [-6.587, 2.666, 14.012], [3.557, 4.219, 14.903], [-0.319, 5.541, 14.915], [-0.522, 1.879, 15.468], [-4.394, 3.215, 15.39], [-0.917, 3.889, 16.138], [2.934, 2.549, 16.049], [4.081, 5.9, 16.067], [0.252, 7.226, 15.999], [-1.824, 7.374, 15.993], [1.974, 5.999, 16.068], [1.188, 3.748, 16.094], [-2.658, 5.133, 16.094], [1.397, 1.219, 16.699], [-2.49, 2.569, 16.68], [3.436, 4.243, 17.259], [-0.395, 5.59, 17.273], [3.061, 6.248, 17.86], [-0.799, 7.584, 17.844], [1.887, 2.893, 17.871], [-1.941, 4.241, 17.876], [-4.05, 4.365, 17.854], [-0.213, 3.023, 17.894], [-0.98, 0.763, 17.842], [-4.819, 2.127, 17.835], [-2.347, 6.243, 18.47], [1.503, 4.896, 18.467], [1.15, 1.292, 19.123], [-2.459, 2.56, 19.081]]}}], "notes_on_the_results": {"notes": ["the search could add or remove atoms at the chemical potentials given, as if from a reservoir, and the interface energy includes what that gained; had the two crystals been their only source, with pure elements left over, the same cells would give 2.10 J/m², or less if those elements reacted in turn"]}, "run_times": ["structure search with the learned potential PET-MAD, 3 runs (198 to 246 atoms): 819 to 1,598 s each on 16 vCPUs (AMD EPYC, Intel Xeon).", "r²SCAN relaxation in our DFT code, 2 runs (198 to 236 atoms): 229 to 256 s each on 16 vCPUs (AMD EPYC).", "r²SCAN single point in our DFT code (236 atoms): 3,486 s on 16 vCPUs (AMD EPYC).", "r²SCAN single point in our DFT code (198 atoms): 216 s on 16 vCPUs (AMD EPYC)."]}